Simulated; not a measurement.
{"material": "amorphous Ga₀.₇Hf₀.₃O₁.₆₅ on GaN", "family": "amorphous insulators on GaN and silicon carbide", "design": {"channel": "GaN", "host": "Ga", "guest": "Hf", "share": 0.3, "nitrogen": 0}, "what": "one periodic stack of amorphous Ga₀.₇Hf₀.₃O₁.₆₅ and GaN(0001), with two interfaces", "formula": "Ga152Hf14H18N120O85", "method": "Quenched from the melt with the learned potential PET-MAD, and partly relaxed in r²SCAN with the channel's inner planes held. The barriers use this stack's line-up, HSE06 edges for the channel, and dielectric-dependent PBE0 edges for the vibrating glass. The channel is two mirrored halves, whose backs are capped with hydrogen and face each other across a gap.", "check_against_measurements": {"summary": "Barriers for holes were compared with 18 photoemission values from three groups, mostly of simple oxides on GaN. A change of insulator within one group's values was 0.63 eV off, against 1.03 eV for predicting no change, but among the metal oxides alone it was hardly better than predicting no change. Barriers for electrons failed the same check (1.6 eV off, no better than no change), and oxynitrides, the interface's own dipole and the other properties are unchecked.", "properties": {"barrier for holes": {"bar": "missed, with an error in a change of 0.63 eV, where 0.5 was allowed and predicting no change gives 1.03", "least_change_taken_as_resolved": "0.65 eV"}}, "failed": {"barrier for electrons": "an error in a change of 1.63 eV, against a bar of 0.50 and 1.60 for predicting no change"}}, "known_limit": "Against 12 measured cases on GaN and SiC, ten of this method's conduction edges were within about 0.8 eV, as often high as low. MgO's was about 3 eV too low, and that of an oxide of Al and Ti 1.5 eV too high. So a change in the barrier for electrons between insulators was no better than predicting none.", "caveats": ["By our own rule, a cell is partly crystallised if its cations' strongest Bragg peak is over half a perfect crystal's. Glassy ones have 0.15 to 0.4 of it, and some lie between.", "The hybrid's gaps of these glasses can miss those of real films by about 2 eV either way. Silica's is 9.9 eV against a measured 8.9 (Afanas'ev and Stesmans, 2000), and MgO's barriers on GaN are 2.3 eV for holes and 0.1 for electrons, against a measured 1.2 and 2.8 (Supardan and colleagues, 2019)."], "against_photoemission": "This very pair wasn't compared. In the check's Ga₂O₃ on GaN, the insulator's conduction edge over the channel's valence edge is 0.38 eV below one group's measured value, and the barrier for holes is within 0.1 eV of one group's measured value. This design may miss by another amount.", "quench_ps": 14.7, "partly_crystallised": false, "strongest_bragg_peak_of_the_cations": 0.266, "barriers_ev": {"electrons": 0.5, "holes": 1.63}, "r2scan_gap_at_one_k_point_ev": 2.425, "largest_force_left_ev_angstrom": 0.034, "structure_from_learned_potential": {"lattice_angstrom": [[9.567, 5.524, 0.0], [-9.567, 5.524, 0.0], [0.0, 0.0, 46.198]], "sites_fractional": [["Ga", 0.9961, 0.4932, 0.6051], ["Ga", 0.1617, 0.8265, 0.6059], ["Ga", 0.002, 0.9973, 0.6085], ["Ga", 0.1626, 0.3332, 0.6079], ["Ga", 0.3303, 0.6622, 0.6075], ["Ga", 0.3323, 0.1636, 0.6059], ["Ga", 0.4989, 0.4973, 0.6073], ["Ga", 0.6741, 0.8379, 0.6091], ["Ga", 0.4955, 0.9932, 0.6068], ["Ga", 0.6594, 0.3298, 0.608], ["Ga", 0.8275, 0.6633, 0.6074], ["Ga", 0.8291, 0.1654, 0.6056], ["N", 0.164, 0.6623, 0.5926], ["N", 0.3293, 0.9942, 0.5932], ["N", 0.1647, 0.1655, 0.5941], ["N", 0.3329, 0.4972, 0.5938], ["N", 0.5025, 0.8294, 0.5942], ["N", 0.4962, 0.3312, 0.5927], ["N", 0.664, 0.667, 0.5941], ["N", 0.8374, 0.0013, 0.5939], ["N", 0.6605, 0.1635, 0.5931], ["N", 0.8267, 0.4961, 0.5935], ["N", 0.995, 0.8295, 0.5932], ["N", 0.9959, 0.3286, 0.5919], ["Ga", 0.1667, 0.6662, 0.5508], ["Ga", 0.3331, 0.9992, 0.551], ["Ga", 0.1659, 0.1666, 0.5516], ["Ga", 0.3333, 0.4995, 0.5515], ["Ga", 0.5008, 0.8326, 0.5517], ["Ga", 0.5, 0.3334, 0.5509], ["Ga", 0.6663, 0.667, 0.5516], ["Ga", 0.834, 0.9998, 0.5514], ["Ga", 0.6658, 0.1667, 0.5511], ["Ga", 0.832, 0.4994, 0.5513], ["Ga", 0.999, 0.833, 0.5512], ["Ga", 0.9998, 0.3327, 0.5505], ["N", 0.0, 0.5, 0.5373], ["N", 0.1667, 0.8333, 0.5373], ["N", 0.0, 0.0, 0.5373], ["N", 0.1667, 0.3333, 0.5373], ["N", 0.3333, 0.6667, 0.5373], ["N", 0.3333, 0.1667, 0.5373], ["N", 0.5, 0.5, 0.5373], ["N", 0.6667, 0.8333, 0.5373], ["N", 0.5, 0.0, 0.5373], ["N", 0.6667, 0.3333, 0.5373], ["N", 0.8333, 0.6667, 0.5373], ["N", 0.8333, 0.1667, 0.5373], ["Ga", 0.0, 0.5, 0.4949], ["Ga", 0.1667, 0.8333, 0.4949], ["Ga", 0.0, 0.0, 0.4949], ["Ga", 0.1667, 0.3333, 0.4949], ["Ga", 0.3333, 0.6667, 0.4949], ["Ga", 0.3333, 0.1667, 0.4949], ["Ga", 0.5, 0.5, 0.4949], ["Ga", 0.6667, 0.8333, 0.4949], ["Ga", 0.5, 0.0, 0.4949], ["Ga", 0.6667, 0.3333, 0.4949], ["Ga", 0.8333, 0.6667, 0.4949], ["Ga", 0.8333, 0.1667, 0.4949], ["N", 0.1667, 0.6667, 0.481], ["N", 0.3333, 1.0, 0.481], ["N", 0.1667, 0.1667, 0.481], ["N", 0.3333, 0.5, 0.481], ["N", 0.5, 0.8333, 0.481], ["N", 0.5, 0.3333, 0.481], ["N", 0.6667, 0.6667, 0.481], ["N", 0.8333, 1.0, 0.481], ["N", 0.6667, 0.1667, 0.481], ["N", 0.8333, 0.5, 0.481], ["N", 0.0, 0.8333, 0.481], ["N", 1.0, 0.3333, 0.481], ["Ga", 0.1667, 0.6667, 0.4387], ["Ga", 0.3333, 1.0, 0.4387], ["Ga", 0.1667, 0.1667, 0.4387], ["Ga", 0.3333, 0.5, 0.4387], ["Ga", 0.5, 0.8333, 0.4387], ["Ga", 0.5, 0.3333, 0.4387], ["Ga", 0.6667, 0.6667, 0.4387], ["Ga", 0.8333, 1.0, 0.4387], ["Ga", 0.6667, 0.1667, 0.4387], ["Ga", 0.8333, 0.5, 0.4387], ["Ga", 0.0, 0.8333, 0.4387], ["Ga", 1.0, 0.3333, 0.4387], ["N", 0.0, 0.5, 0.4248], ["N", 0.1667, 0.8333, 0.4248], ["N", 0.0, 0.0, 0.4248], ["N", 0.1667, 0.3333, 0.4248], ["N", 0.3333, 0.6667, 0.4248], ["N", 0.3333, 0.1667, 0.4248], ["N", 0.5, 0.5, 0.4248], ["N", 0.6667, 0.8333, 0.4248], ["N", 0.5, 0.0, 0.4248], ["N", 0.6667, 0.3333, 0.4248], ["N", 0.8333, 0.6667, 0.4248], ["N", 0.8333, 0.1667, 0.4248], ["Ga", 0.0, 0.5, 0.3825], ["Ga", 0.1667, 0.8333, 0.3825], ["Ga", 0.0, 0.0, 0.3825], ["Ga", 0.1667, 0.3333, 0.3825], ["Ga", 0.3333, 0.6667, 0.3825], ["Ga", 0.3333, 0.1667, 0.3825], ["Ga", 0.5, 0.5, 0.3825], ["Ga", 0.6667, 0.8333, 0.3825], ["Ga", 0.5, 0.0, 0.3825], ["Ga", 0.6667, 0.3333, 0.3825], ["Ga", 0.8333, 0.6667, 0.3825], ["Ga", 0.8333, 0.1667, 0.3825], ["N", 0.1667, 0.6667, 0.3686], ["N", 0.3333, 1.0, 0.3686], ["N", 0.1667, 0.1667, 0.3686], ["N", 0.3333, 0.5, 0.3686], ["N", 0.5, 0.8333, 0.3686], ["N", 0.5, 0.3333, 0.3686], ["N", 0.6667, 0.6667, 0.3686], ["N", 0.8333, 1.0, 0.3686], ["N", 0.6667, 0.1667, 0.3686], ["N", 0.8333, 0.5, 0.3686], ["N", 0.0, 0.8333, 0.3686], ["N", 1.0, 0.3333, 0.3686], ["H", 0.3333, 1.0, 0.3465], ["H", 0.1667, 0.1667, 0.3465], ["H", 0.3333, 0.5, 0.3465], ["H", 0.5, 0.8333, 0.3465], ["H", 0.6667, 0.6667, 0.3465], ["H", 0.6667, 0.1667, 0.3465], ["H", 0.8333, 0.5, 0.3465], ["H", 0.0, 0.8333, 0.3465], ["H", 1.0, 0.3333, 0.3465], ["Ga", 0.0019, 0.501, 0.0004], ["Ga", 0.1715, 0.8346, 0.0004], ["Ga", 0.0026, 0.0029, 0.0017], ["Ga", 0.1706, 0.3343, 0.002], ["Ga", 0.3354, 0.6687, 0.0022], ["Ga", 0.3357, 0.169, 0.0003], ["Ga", 0.501, 0.5018, 0.9993], ["Ga", 0.6709, 0.8385, 0.9987], ["Ga", 0.5049, 0.0052, 0.0007], ["Ga", 0.6692, 0.3385, 0.9974], ["Ga", 0.8341, 0.667, 0.9982], ["Ga", 0.8376, 0.1722, 0.9995], ["N", 0.169, 0.6691, 0.0151], ["N", 0.3367, 0.0024, 0.0141], ["N", 0.1687, 0.1661, 0.0149], ["N", 0.3376, 0.5025, 0.0148], ["N", 0.505, 0.8373, 0.0135], ["N", 0.5005, 0.336, 0.0133], ["N", 0.6686, 0.67, 0.0126], ["N", 0.8354, 0.0024, 0.0142], ["N", 0.6694, 0.1735, 0.0137], ["N", 0.8348, 0.5036, 0.0133], ["N", 0.0013, 0.8324, 0.0127], ["N", 0.0043, 0.3358, 0.0142], ["Ga", 0.1666, 0.6668, 0.0566], ["Ga", 0.3339, 0.0003, 0.0562], ["Ga", 0.1673, 0.1665, 0.0567], ["Ga", 0.3344, 0.5002, 0.0566], ["Ga", 0.5013, 0.8342, 0.0561], ["Ga", 0.5005, 0.3338, 0.0556], ["Ga", 0.667, 0.6673, 0.0554], ["Ga", 0.8332, 0.0004, 0.0561], ["Ga", 0.6674, 0.1685, 0.0557], ["Ga", 0.833, 0.5003, 0.0555], ["Ga", 0.9998, 0.8323, 0.0557], ["Ga", 0.0002, 0.3335, 0.0562], ["N", 0.0, 0.5, 0.0701], ["N", 0.1667, 0.8333, 0.0701], ["N", 0.0, 0.0, 0.0701], ["N", 0.1667, 0.3333, 0.0701], ["N", 0.3333, 0.6667, 0.0701], ["N", 0.3333, 0.1667, 0.0701], ["N", 0.5, 0.5, 0.0701], ["N", 0.6667, 0.8333, 0.0701], ["N", 0.5, 0.0, 0.0701], ["N", 0.6667, 0.3333, 0.0701], ["N", 0.8333, 0.6667, 0.0701], ["N", 0.8333, 0.1667, 0.0701], ["Ga", 0.0, 0.5, 0.1124], ["Ga", 0.1667, 0.8333, 0.1124], ["Ga", 0.0, 0.0, 0.1124], ["Ga", 0.1667, 0.3333, 0.1124], ["Ga", 0.3333, 0.6667, 0.1124], ["Ga", 0.3333, 0.1667, 0.1124], ["Ga", 0.5, 0.5, 0.1124], ["Ga", 0.6667, 0.8333, 0.1124], ["Ga", 0.5, 0.0, 0.1124], ["Ga", 0.6667, 0.3333, 0.1124], ["Ga", 0.8333, 0.6667, 0.1124], ["Ga", 0.8333, 0.1667, 0.1124], ["N", 0.1667, 0.6667, 0.1263], ["N", 0.3333, 1.0, 0.1263], ["N", 0.1667, 0.1667, 0.1263], ["N", 0.3333, 0.5, 0.1263], ["N", 0.5, 0.8333, 0.1263], ["N", 0.5, 0.3333, 0.1263], ["N", 0.6667, 0.6667, 0.1263], ["N", 0.8333, 1.0, 0.1263], ["N", 0.6667, 0.1667, 0.1263], ["N", 0.8333, 0.5, 0.1263], ["N", 0.0, 0.8333, 0.1263], ["N", 1.0, 0.3333, 0.1263], ["Ga", 0.1667, 0.6667, 0.1687], ["Ga", 0.3333, 1.0, 0.1687], ["Ga", 0.1667, 0.1667, 0.1687], ["Ga", 0.3333, 0.5, 0.1687], ["Ga", 0.5, 0.8333, 0.1687], ["Ga", 0.5, 0.3333, 0.1687], ["Ga", 0.6667, 0.6667, 0.1687], ["Ga", 0.8333, 1.0, 0.1687], ["Ga", 0.6667, 0.1667, 0.1687], ["Ga", 0.8333, 0.5, 0.1687], ["Ga", 0.0, 0.8333, 0.1687], ["Ga", 1.0, 0.3333, 0.1687], ["N", 0.0, 0.5, 0.1825], ["N", 0.1667, 0.8333, 0.1825], ["N", 0.0, 0.0, 0.1825], ["N", 0.1667, 0.3333, 0.1825], ["N", 0.3333, 0.6667, 0.1825], ["N", 0.3333, 0.1667, 0.1825], ["N", 0.5, 0.5, 0.1825], ["N", 0.6667, 0.8333, 0.1825], ["N", 0.5, 0.0, 0.1825], ["N", 0.6667, 0.3333, 0.1825], ["N", 0.8333, 0.6667, 0.1825], ["N", 0.8333, 0.1667, 0.1825], ["Ga", 0.0, 0.5, 0.2249], ["Ga", 0.1667, 0.8333, 0.2249], ["Ga", 0.0, 0.0, 0.2249], ["Ga", 0.1667, 0.3333, 0.2249], ["Ga", 0.3333, 0.6667, 0.2249], ["Ga", 0.3333, 0.1667, 0.2249], ["Ga", 0.5, 0.5, 0.2249], ["Ga", 0.6667, 0.8333, 0.2249], ["Ga", 0.5, 0.0, 0.2249], ["Ga", 0.6667, 0.3333, 0.2249], ["Ga", 0.8333, 0.6667, 0.2249], ["Ga", 0.8333, 0.1667, 0.2249], ["N", 0.1667, 0.6667, 0.2387], ["N", 0.3333, 1.0, 0.2387], ["N", 0.1667, 0.1667, 0.2387], ["N", 0.3333, 0.5, 0.2387], ["N", 0.5, 0.8333, 0.2387], ["N", 0.5, 0.3333, 0.2387], ["N", 0.6667, 0.6667, 0.2387], ["N", 0.8333, 1.0, 0.2387], ["N", 0.6667, 0.1667, 0.2387], ["N", 0.8333, 0.5, 0.2387], ["N", 0.0, 0.8333, 0.2387], ["N", 1.0, 0.3333, 0.2387], ["H", 0.3333, 1.0, 0.2608], ["H", 0.1667, 0.1667, 0.2608], ["H", 0.3333, 0.5, 0.2608], ["H", 0.5, 0.8333, 0.2608], ["H", 0.6667, 0.6667, 0.2608], ["H", 0.6667, 0.1667, 0.2608], ["H", 0.8333, 0.5, 0.2608], ["H", 0.0, 0.8333, 0.2608], ["H", 1.0, 0.3333, 0.2608], ["O", 0.978, 0.4845, 0.6446], ["O", 0.8862, 0.899, 0.9039], ["Hf", 0.0004, 0.1337, 0.8272], ["Ga", 0.9806, 0.6419, 0.6586], ["O", 0.0657, 0.0132, 0.8048], ["O", 0.5872, 0.5043, 0.7055], ["O", 0.0797, 0.6271, 0.7448], ["O", 0.2516, 0.1476, 0.6963], ["Ga", 0.3158, 0.6226, 0.8278], ["O", 0.3323, 0.795, 0.7648], ["O", 0.3482, 0.8374, 0.9131], ["O", 0.7406, 0.8627, 0.7949], ["Ga", 0.7387, 0.9072, 0.8854], ["O", 0.0095, 0.004, 0.961], ["Hf", 0.7951, 0.8364, 0.7491], ["O", 0.8017, 0.8302, 0.7024], ["O", 0.5022, 0.687, 0.6807], ["O", 0.325, 0.6468, 0.9627], ["Hf", 0.4496, 0.3207, 0.6748], ["O", 0.1966, 0.0276, 0.9133], ["O", 0.9119, 0.0357, 0.75], ["O", 0.8324, 0.1759, 0.9608], ["O", 0.1347, 0.8153, 0.6459], ["O", 0.5938, 0.829, 0.7465], ["O", 0.1113, 0.1302, 0.8618], ["Ga", 0.1456, 0.6627, 0.782], ["O", 0.1049, 0.4286, 0.6978], ["Ga", 0.1645, 0.154, 0.9422], ["O", 0.5115, 0.1443, 0.9084], ["O", 0.319, 0.6709, 0.6466], ["O", 0.8099, 0.6822, 0.9566], ["Ga", 0.1898, 0.3999, 0.7686], ["O", 0.0162, 0.5225, 0.9619], ["O", 0.6979, 0.8721, 0.9575], ["O", 0.7074, 0.3537, 0.8046], ["O", 0.023, 0.9894, 0.6496], ["O", 0.5019, 0.9822, 0.6467], ["O", 0.8257, 0.3058, 0.6916], ["Ga", 0.5074, 0.4769, 0.7431], ["Ga", 0.6844, 0.6886, 0.8106], ["O", 0.5247, 0.4903, 0.6473], ["Ga", 0.8757, 0.169, 0.7622], ["O", 0.9205, 0.5031, 0.8555], ["O", 0.2343, 0.9147, 0.6974], ["Ga", 0.331, 0.4986, 0.9459], ["O", 0.7263, 0.1684, 0.8462], ["Hf", 0.6506, 0.1632, 0.6703], ["O", 0.6137, 0.2968, 0.6474], ["Hf", 0.8232, 0.5622, 0.7767], ["O", 0.3101, 0.7117, 0.7004], ["Ga", 0.1712, 0.74, 0.713], ["Hf", 0.1895, 0.3382, 0.8789], ["O", 0.817, 0.1737, 0.6455], ["Ga", 0.5053, 0.2904, 0.8891], ["O", 0.3216, 0.3975, 0.689], ["Ga", 0.3513, 0.962, 0.782], ["O", 0.5278, 0.9082, 0.8592], ["O", 0.2139, 0.3283, 0.9634], ["Hf", 0.2303, 0.1534, 0.7777], ["Ga", 0.8784, 0.9755, 0.6738], ["O", 0.3281, 0.1531, 0.646], ["O", 0.4848, 0.7479, 0.8096], ["Ga", 0.44, 0.7119, 0.7693], ["O", 0.8594, 0.6948, 0.8121], ["Ga", 0.6583, 0.5091, 0.9411], ["Hf", 0.654, 0.9657, 0.8211], ["Ga", 0.3255, 0.0675, 0.7218], ["O", 0.2139, 0.9949, 0.7547], ["Ga", 0.596, 0.0921, 0.8769], ["O", 0.904, 0.7417, 0.755], ["O", 0.7274, 0.8534, 0.6485], ["Ga", 0.0669, 0.9725, 0.8846], ["Ga", 0.6041, 0.2525, 0.7402], ["O", 0.5788, 0.7255, 0.8899], ["Ga", 0.5473, 0.2017, 0.8177], ["O", 0.1944, 0.2603, 0.7444], ["O", 0.8239, 0.6531, 0.6483], ["O", 0.3505, 0.5441, 0.8592], ["O", 0.9666, 0.5238, 0.7963], ["O", 0.6611, 0.3683, 0.9593], ["Ga", 0.5796, 0.9785, 0.734], ["O", 0.2038, 0.8352, 0.9605], ["O", 0.5161, 0.1977, 0.8568], ["Hf", 0.3505, 0.0043, 0.9351], ["O", 0.8131, 0.9717, 0.8488], ["O", 0.5026, 0.5187, 0.9576], ["Ga", 0.0595, 0.6706, 0.8676], ["O", 0.6445, 0.5942, 0.7711], ["O", 0.5134, 0.0097, 0.96], ["O", 0.9767, 0.1544, 0.689], ["O", 0.0563, 0.8377, 0.8582], ["O", 0.4581, 0.2934, 0.7515], ["O", 0.9944, 0.6195, 0.6967], ["Hf", 0.8767, 0.3612, 0.828], ["Ga", 0.852, 0.8594, 0.9435], ["Hf", 0.3917, 0.7328, 0.8847], ["O", 0.7702, 0.4231, 0.7424], ["O", 0.1471, 0.3618, 0.6459], ["O", 0.3825, 0.3557, 0.882], ["O", 0.2377, 0.6964, 0.8546], ["Ga", 0.2869, 0.5432, 0.6781], ["O", 0.1151, 0.2336, 0.9132], ["Ga", 0.9811, 0.3186, 0.6653], ["O", 0.377, 0.5317, 0.7547], ["Hf", 0.1636, 0.657, 0.9383], ["O", 0.2674, 0.5408, 0.9113], ["O", 0.0391, 0.3183, 0.8475], ["Hf", 0.6618, 0.6635, 0.6751], ["Ga", 0.0361, 0.8432, 0.8178], ["O", 0.7194, 0.1564, 0.7453], ["O", 0.3716, 0.1349, 0.8012], ["O", 0.5275, 0.2126, 0.7003], ["O", 0.8497, 0.1526, 0.8023], ["Ga", 0.4499, 0.8232, 0.6723], ["O", 0.4623, 0.0516, 0.7451], ["O", 0.1796, 0.8224, 0.8026], ["Ga", 0.1844, 0.9922, 0.6652], ["O", 0.3169, 0.1426, 0.9602], ["O", 0.6272, 0.4785, 0.9012], ["Ga", 0.1561, 0.2525, 0.705], ["O", 0.6867, 0.0241, 0.9045], ["Hf", 0.9495, 0.4424, 0.7217], ["Ga", 0.6836, 0.0339, 0.9447], ["O", 0.0609, 0.6675, 0.9059], ["O", 0.5955, 0.5604, 0.8373], ["O", 0.2188, 0.5494, 0.7947], ["O", 0.5306, 0.0303, 0.8023], ["O", 0.0101, 0.3521, 0.7544], ["O", 0.5853, 0.9815, 0.695], ["Ga", 0.5337, 0.5482, 0.8734], ["O", 0.1623, 0.2745, 0.7995]]}, "structure_after_r2scan": {"lattice_angstrom": [[9.567, 5.524, 0.0], [-9.567, 5.524, 0.0], [0.0, 0.0, 46.198]], "sites_fractional": [["Ga", 0.9969, 0.4933, 0.6052], ["Ga", 0.1626, 0.8271, 0.6059], ["Ga", 0.0025, 0.9974, 0.6087], ["Ga", 0.1623, 0.332, 0.6078], ["Ga", 0.3308, 0.6618, 0.6078], ["Ga", 0.333, 0.164, 0.6059], ["Ga", 0.4996, 0.4976, 0.6075], ["Ga", 0.6745, 0.8377, 0.6091], ["Ga", 0.4965, 0.9933, 0.6069], ["Ga", 0.66, 0.3296, 0.608], ["Ga", 0.8285, 0.6636, 0.6075], ["Ga", 0.8299, 0.1656, 0.6057], ["N", 0.1651, 0.6627, 0.5928], ["N", 0.3304, 0.9946, 0.5934], ["N", 0.1652, 0.1648, 0.594], ["N", 0.333, 0.4968, 0.594], ["N", 0.5028, 0.8291, 0.5943], ["N", 0.4971, 0.3316, 0.5928], ["N", 0.6649, 0.667, 0.5942], ["N", 0.8379, 0.0013, 0.594], ["N", 0.6612, 0.1635, 0.5932], ["N", 0.8275, 0.4962, 0.5937], ["N", 0.9957, 0.8299, 0.5933], ["N", 0.9962, 0.3289, 0.5918], ["Ga", 0.1669, 0.6663, 0.5509], ["Ga", 0.3332, 0.9993, 0.551], ["Ga", 0.1659, 0.1666, 0.5516], ["Ga", 0.3334, 0.4995, 0.5516], ["Ga", 0.5008, 0.8325, 0.5518], ["Ga", 0.5, 0.3335, 0.551], ["Ga", 0.6664, 0.6671, 0.5516], ["Ga", 0.8342, 1.0, 0.5515], ["Ga", 0.6659, 0.1667, 0.5512], ["Ga", 0.8321, 0.4994, 0.5513], ["Ga", 0.9991, 0.8331, 0.5512], ["Ga", 0.9998, 0.3327, 0.5505], ["N", 0.0, 0.5, 0.5373], ["N", 0.1667, 0.8333, 0.5373], ["N", 0.0, 0.0, 0.5373], ["N", 0.1667, 0.3333, 0.5373], ["N", 0.3333, 0.6667, 0.5373], ["N", 0.3333, 0.1667, 0.5373], ["N", 0.5, 0.5, 0.5373], ["N", 0.6667, 0.8333, 0.5373], ["N", 0.5, 0.0, 0.5373], ["N", 0.6667, 0.3333, 0.5373], ["N", 0.8333, 0.6667, 0.5373], ["N", 0.8333, 0.1667, 0.5373], ["Ga", 0.0, 0.5, 0.4949], ["Ga", 0.1667, 0.8333, 0.4949], ["Ga", 0.0, 0.0, 0.4949], ["Ga", 0.1667, 0.3333, 0.4949], ["Ga", 0.3333, 0.6667, 0.4949], ["Ga", 0.3333, 0.1667, 0.4949], ["Ga", 0.5, 0.5, 0.4949], ["Ga", 0.6667, 0.8333, 0.4949], ["Ga", 0.5, 0.0, 0.4949], ["Ga", 0.6667, 0.3333, 0.4949], ["Ga", 0.8333, 0.6667, 0.4949], ["Ga", 0.8333, 0.1667, 0.4949], ["N", 0.1667, 0.6667, 0.481], ["N", 0.3333, 1.0, 0.481], ["N", 0.1667, 0.1667, 0.481], ["N", 0.3333, 0.5, 0.481], ["N", 0.5, 0.8333, 0.481], ["N", 0.5, 0.3333, 0.481], ["N", 0.6667, 0.6667, 0.481], ["N", 0.8333, 1.0, 0.481], ["N", 0.6667, 0.1667, 0.481], ["N", 0.8333, 0.5, 0.481], ["N", 0.0, 0.8333, 0.481], ["N", 1.0, 0.3333, 0.481], ["Ga", 0.1667, 0.6667, 0.4387], ["Ga", 0.3333, 1.0, 0.4387], ["Ga", 0.1667, 0.1667, 0.4387], ["Ga", 0.3333, 0.5, 0.4387], ["Ga", 0.5, 0.8333, 0.4387], ["Ga", 0.5, 0.3333, 0.4387], ["Ga", 0.6667, 0.6667, 0.4387], ["Ga", 0.8333, 1.0, 0.4387], ["Ga", 0.6667, 0.1667, 0.4387], ["Ga", 0.8333, 0.5, 0.4387], ["Ga", 0.0, 0.8333, 0.4387], ["Ga", 1.0, 0.3333, 0.4387], ["N", 0.0, 0.5, 0.4248], ["N", 0.1667, 0.8333, 0.4248], ["N", 0.0, 0.0, 0.4248], ["N", 0.1667, 0.3333, 0.4248], ["N", 0.3333, 0.6667, 0.4248], ["N", 0.3333, 0.1667, 0.4248], ["N", 0.5, 0.5, 0.4248], ["N", 0.6667, 0.8333, 0.4248], ["N", 0.5, 0.0, 0.4248], ["N", 0.6667, 0.3333, 0.4248], ["N", 0.8333, 0.6667, 0.4248], ["N", 0.8333, 0.1667, 0.4248], ["Ga", 0.0, 0.5, 0.3825], ["Ga", 0.1667, 0.8333, 0.3825], ["Ga", 0.0, 0.0, 0.3825], ["Ga", 0.1667, 0.3333, 0.3825], ["Ga", 0.3333, 0.6667, 0.3825], ["Ga", 0.3333, 0.1667, 0.3825], ["Ga", 0.5, 0.5, 0.3825], ["Ga", 0.6667, 0.8333, 0.3825], ["Ga", 0.5, 0.0, 0.3825], ["Ga", 0.6667, 0.3333, 0.3825], ["Ga", 0.8333, 0.6667, 0.3825], ["Ga", 0.8333, 0.1667, 0.3825], ["N", 0.1667, 0.6667, 0.3686], ["N", 0.3333, 1.0, 0.3686], ["N", 0.1667, 0.1667, 0.3686], ["N", 0.3333, 0.5, 0.3686], ["N", 0.5, 0.8333, 0.3686], ["N", 0.5, 0.3333, 0.3686], ["N", 0.6667, 0.6667, 0.3686], ["N", 0.8333, 1.0, 0.3686], ["N", 0.6667, 0.1667, 0.3686], ["N", 0.8333, 0.5, 0.3686], ["N", 0.0, 0.8333, 0.3686], ["N", 1.0, 0.3333, 0.3686], ["H", 0.3333, 1.0, 0.3465], ["H", 0.1667, 0.1667, 0.3465], ["H", 0.3333, 0.5, 0.3465], ["H", 0.5, 0.8333, 0.3465], ["H", 0.6667, 0.6667, 0.3465], ["H", 0.6667, 0.1667, 0.3465], ["H", 0.8333, 0.5, 0.3465], ["H", 0.0, 0.8333, 0.3465], ["H", 1.0, 0.3333, 0.3465], ["Ga", 0.0011, 0.5015, 0.0005], ["Ga", 0.171, 0.8349, 0.0005], ["Ga", 0.0019, 0.0033, 0.0018], ["Ga", 0.1701, 0.3347, 0.002], ["Ga", 0.3345, 0.6691, 0.0022], ["Ga", 0.335, 0.1693, 0.0004], ["Ga", 0.5, 0.5023, 0.9994], ["Ga", 0.67, 0.8388, 0.9989], ["Ga", 0.5042, 0.0059, 0.0007], ["Ga", 0.6683, 0.3393, 0.9976], ["Ga", 0.8334, 0.6676, 0.9983], ["Ga", 0.8368, 0.1727, 0.9995], ["N", 0.1686, 0.6696, 0.0151], ["N", 0.3362, 0.0028, 0.0141], ["N", 0.1682, 0.1666, 0.0149], ["N", 0.337, 0.503, 0.0149], ["N", 0.5044, 0.8378, 0.0134], ["N", 0.4998, 0.3366, 0.0134], ["N", 0.668, 0.6704, 0.0126], ["N", 0.8348, 0.0027, 0.0142], ["N", 0.669, 0.1742, 0.0136], ["N", 0.8344, 0.5043, 0.0134], ["N", 0.001, 0.833, 0.0127], ["N", 0.0038, 0.336, 0.0141], ["Ga", 0.1665, 0.6668, 0.0566], ["Ga", 0.3339, 0.0004, 0.0562], ["Ga", 0.1671, 0.1666, 0.0567], ["Ga", 0.3343, 0.5003, 0.0566], ["Ga", 0.5012, 0.8343, 0.056], ["Ga", 0.5004, 0.3339, 0.0557], ["Ga", 0.6669, 0.6673, 0.0555], ["Ga", 0.8331, 0.0005, 0.0561], ["Ga", 0.6673, 0.1686, 0.0557], ["Ga", 0.8329, 0.5004, 0.0556], ["Ga", 0.9997, 0.8323, 0.0557], ["Ga", 0.0001, 0.3335, 0.0562], ["N", 0.0, 0.5, 0.0701], ["N", 0.1667, 0.8333, 0.0701], ["N", 0.0, 0.0, 0.0701], ["N", 0.1667, 0.3333, 0.0701], ["N", 0.3333, 0.6667, 0.0701], ["N", 0.3333, 0.1667, 0.0701], ["N", 0.5, 0.5, 0.0701], ["N", 0.6667, 0.8333, 0.0701], ["N", 0.5, 0.0, 0.0701], ["N", 0.6667, 0.3333, 0.0701], ["N", 0.8333, 0.6667, 0.0701], ["N", 0.8333, 0.1667, 0.0701], ["Ga", 0.0, 0.5, 0.1124], ["Ga", 0.1667, 0.8333, 0.1124], ["Ga", 0.0, 0.0, 0.1124], ["Ga", 0.1667, 0.3333, 0.1124], ["Ga", 0.3333, 0.6667, 0.1124], ["Ga", 0.3333, 0.1667, 0.1124], ["Ga", 0.5, 0.5, 0.1124], ["Ga", 0.6667, 0.8333, 0.1124], ["Ga", 0.5, 0.0, 0.1124], ["Ga", 0.6667, 0.3333, 0.1124], ["Ga", 0.8333, 0.6667, 0.1124], ["Ga", 0.8333, 0.1667, 0.1124], ["N", 0.1667, 0.6667, 0.1263], ["N", 0.3333, 1.0, 0.1263], ["N", 0.1667, 0.1667, 0.1263], ["N", 0.3333, 0.5, 0.1263], ["N", 0.5, 0.8333, 0.1263], ["N", 0.5, 0.3333, 0.1263], ["N", 0.6667, 0.6667, 0.1263], ["N", 0.8333, 1.0, 0.1263], ["N", 0.6667, 0.1667, 0.1263], ["N", 0.8333, 0.5, 0.1263], ["N", 0.0, 0.8333, 0.1263], ["N", 1.0, 0.3333, 0.1263], ["Ga", 0.1667, 0.6667, 0.1687], ["Ga", 0.3333, 1.0, 0.1687], ["Ga", 0.1667, 0.1667, 0.1687], ["Ga", 0.3333, 0.5, 0.1687], ["Ga", 0.5, 0.8333, 0.1687], ["Ga", 0.5, 0.3333, 0.1687], ["Ga", 0.6667, 0.6667, 0.1687], ["Ga", 0.8333, 1.0, 0.1687], ["Ga", 0.6667, 0.1667, 0.1687], ["Ga", 0.8333, 0.5, 0.1687], ["Ga", 0.0, 0.8333, 0.1687], ["Ga", 1.0, 0.3333, 0.1687], ["N", 0.0, 0.5, 0.1825], ["N", 0.1667, 0.8333, 0.1825], ["N", 0.0, 0.0, 0.1825], ["N", 0.1667, 0.3333, 0.1825], ["N", 0.3333, 0.6667, 0.1825], ["N", 0.3333, 0.1667, 0.1825], ["N", 0.5, 0.5, 0.1825], ["N", 0.6667, 0.8333, 0.1825], ["N", 0.5, 0.0, 0.1825], ["N", 0.6667, 0.3333, 0.1825], ["N", 0.8333, 0.6667, 0.1825], ["N", 0.8333, 0.1667, 0.1825], ["Ga", 0.0, 0.5, 0.2249], ["Ga", 0.1667, 0.8333, 0.2249], ["Ga", 0.0, 0.0, 0.2249], ["Ga", 0.1667, 0.3333, 0.2249], ["Ga", 0.3333, 0.6667, 0.2249], ["Ga", 0.3333, 0.1667, 0.2249], ["Ga", 0.5, 0.5, 0.2249], ["Ga", 0.6667, 0.8333, 0.2249], ["Ga", 0.5, 0.0, 0.2249], ["Ga", 0.6667, 0.3333, 0.2249], ["Ga", 0.8333, 0.6667, 0.2249], ["Ga", 0.8333, 0.1667, 0.2249], ["N", 0.1667, 0.6667, 0.2387], ["N", 0.3333, 1.0, 0.2387], ["N", 0.1667, 0.1667, 0.2387], ["N", 0.3333, 0.5, 0.2387], ["N", 0.5, 0.8333, 0.2387], ["N", 0.5, 0.3333, 0.2387], ["N", 0.6667, 0.6667, 0.2387], ["N", 0.8333, 1.0, 0.2387], ["N", 0.6667, 0.1667, 0.2387], ["N", 0.8333, 0.5, 0.2387], ["N", 0.0, 0.8333, 0.2387], ["N", 1.0, 0.3333, 0.2387], ["H", 0.3333, 1.0, 0.2608], ["H", 0.1667, 0.1667, 0.2608], ["H", 0.3333, 0.5, 0.2608], ["H", 0.5, 0.8333, 0.2608], ["H", 0.6667, 0.6667, 0.2608], ["H", 0.6667, 0.1667, 0.2608], ["H", 0.8333, 0.5, 0.2608], ["H", 0.0, 0.8333, 0.2608], ["H", 1.0, 0.3333, 0.2608], ["O", 0.982, 0.4861, 0.6448], ["O", 0.8833, 0.8995, 0.904], ["Hf", 0.9965, 0.1341, 0.8274], ["Ga", 0.9829, 0.6428, 0.6586], ["O", 0.0598, 0.0113, 0.8053], ["O", 0.5906, 0.5073, 0.706], ["O", 0.0849, 0.6273, 0.7445], ["O", 0.2534, 0.1508, 0.6964], ["Ga", 0.3114, 0.6224, 0.8279], ["O", 0.3325, 0.7966, 0.7658], ["O", 0.3449, 0.8367, 0.9133], ["O", 0.7379, 0.8634, 0.7955], ["Ga", 0.7353, 0.9073, 0.8855], ["O", 0.0079, 0.0043, 0.9611], ["Hf", 0.7945, 0.8356, 0.7495], ["O", 0.8038, 0.8314, 0.7029], ["O", 0.5064, 0.6894, 0.682], ["O", 0.323, 0.6467, 0.9628], ["Hf", 0.4511, 0.3215, 0.6749], ["O", 0.1934, 0.0271, 0.9133], ["O", 0.9141, 0.0347, 0.7512], ["O", 0.831, 0.1745, 0.9608], ["O", 0.136, 0.8166, 0.646], ["O", 0.5936, 0.8303, 0.7471], ["O", 0.1071, 0.1306, 0.862], ["Ga", 0.143, 0.6634, 0.7821], ["O", 0.1085, 0.43, 0.698], ["Ga", 0.1633, 0.1541, 0.9422], ["O", 0.5077, 0.1446, 0.9082], ["O", 0.3242, 0.6701, 0.6471], ["O", 0.8083, 0.6833, 0.9567], ["Ga", 0.1874, 0.4002, 0.7686], ["O", 0.0149, 0.5206, 0.9619], ["O", 0.696, 0.8721, 0.9576], ["O", 0.7033, 0.3554, 0.8049], ["O", 0.0234, 0.9901, 0.6499], ["O", 0.5046, 0.9835, 0.6468], ["O", 0.8288, 0.3078, 0.6916], ["Ga", 0.5045, 0.477, 0.7431], ["Ga", 0.6791, 0.6888, 0.8111], ["O", 0.5269, 0.4917, 0.6475], ["Ga", 0.874, 0.1677, 0.7622], ["O", 0.9183, 0.5038, 0.8558], ["O", 0.2342, 0.9168, 0.6976], ["Ga", 0.3287, 0.4987, 0.9457], ["O", 0.7256, 0.1712, 0.8469], ["Hf", 0.6532, 0.1645, 0.6705], ["O", 0.615, 0.2965, 0.6473], ["Hf", 0.8157, 0.5582, 0.7779], ["O", 0.3143, 0.7172, 0.7008], ["Ga", 0.1728, 0.7422, 0.7128], ["Hf", 0.185, 0.3395, 0.8792], ["O", 0.8179, 0.174, 0.6456], ["Ga", 0.5007, 0.2903, 0.8889], ["O", 0.3258, 0.4009, 0.6896], ["Ga", 0.3477, 0.963, 0.7822], ["O", 0.5243, 0.9103, 0.8594], ["O", 0.2132, 0.3285, 0.9634], ["Hf", 0.221, 0.1491, 0.7776], ["Ga", 0.8787, 0.9763, 0.6739], ["O", 0.3296, 0.154, 0.6461], ["O", 0.4824, 0.7475, 0.8102], ["Ga", 0.4394, 0.7126, 0.7696], ["O", 0.8533, 0.6931, 0.813], ["Ga", 0.656, 0.5097, 0.9413], ["Hf", 0.6508, 0.9665, 0.821], ["Ga", 0.3238, 0.069, 0.7222], ["O", 0.2098, 0.9934, 0.7545], ["Ga", 0.5937, 0.0942, 0.8769], ["O", 0.9004, 0.7385, 0.756], ["O", 0.7276, 0.8532, 0.6487], ["Ga", 0.064, 0.9734, 0.8846], ["Ga", 0.6039, 0.2534, 0.7402], ["O", 0.5752, 0.7261, 0.8899], ["Ga", 0.5413, 0.2035, 0.8175], ["O", 0.1941, 0.2619, 0.7444], ["O", 0.826, 0.6542, 0.6485], ["O", 0.3476, 0.5453, 0.8593], ["O", 0.9636, 0.5245, 0.7963], ["O", 0.6598, 0.3696, 0.9594], ["Ga", 0.5763, 0.9781, 0.7343], ["O", 0.202, 0.8343, 0.9606], ["O", 0.5124, 0.1994, 0.8566], ["Hf", 0.3478, 0.0035, 0.9351], ["O", 0.8082, 0.972, 0.8491], ["O", 0.5005, 0.5191, 0.9577], ["Ga", 0.0561, 0.6718, 0.8679], ["O", 0.6397, 0.5944, 0.7717], ["O", 0.5116, 0.0109, 0.9601], ["O", 0.9764, 0.1539, 0.6896], ["O", 0.0531, 0.8385, 0.8583], ["O", 0.4588, 0.2944, 0.7512], ["O", 0.9959, 0.6216, 0.6968], ["Hf", 0.8742, 0.3617, 0.8283], ["Ga", 0.8505, 0.8606, 0.9435], ["Hf", 0.3894, 0.7357, 0.8844], ["O", 0.7712, 0.4234, 0.7429], ["O", 0.1439, 0.3521, 0.646], ["O", 0.3768, 0.3543, 0.8821], ["O", 0.2338, 0.6962, 0.8548], ["Ga", 0.294, 0.5493, 0.6799], ["O", 0.1131, 0.234, 0.9134], ["Ga", 0.9833, 0.3191, 0.6655], ["O", 0.3754, 0.5326, 0.7551], ["Hf", 0.1609, 0.6555, 0.9383], ["O", 0.2631, 0.5404, 0.9113], ["O", 0.0364, 0.3197, 0.8474], ["Hf", 0.665, 0.6643, 0.6755], ["Ga", 0.0307, 0.8413, 0.8178], ["O", 0.7173, 0.1549, 0.7455], ["O", 0.3659, 0.136, 0.801], ["O", 0.5302, 0.2146, 0.7003], ["O", 0.8453, 0.1519, 0.8024], ["Ga", 0.4551, 0.8256, 0.6724], ["O", 0.4597, 0.0518, 0.7452], ["O", 0.175, 0.8227, 0.8025], ["Ga", 0.1852, 0.9939, 0.6653], ["O", 0.315, 0.1417, 0.9604], ["O", 0.6211, 0.4783, 0.9015], ["Ga", 0.1572, 0.256, 0.7048], ["O", 0.6836, 0.0243, 0.9046], ["Hf", 0.95, 0.4443, 0.7219], ["Ga", 0.6811, 0.0336, 0.9447], ["O", 0.0577, 0.6675, 0.9061], ["O", 0.59, 0.5592, 0.8376], ["O", 0.2147, 0.5484, 0.7949], ["O", 0.5273, 0.0329, 0.8028], ["O", 0.0074, 0.3513, 0.7545], ["O", 0.5885, 0.9832, 0.6953], ["Ga", 0.5278, 0.5478, 0.8736], ["O", 0.1557, 0.2725, 0.7994]]}, "definitions": "The barrier for holes is the channel's valence edge less the insulator's, and that for electrons is the insulator's conduction edge less the channel's. By our own rule, the glass's valence edge passes over one filled level for every 20 anions, which in oxides usually puts it 0.2 to 0.7 eV under the highest, and with nitrogen can put it further. Its conduction edge passes over up to as many empty levels that are spread over fewer than ten atoms.", "run_times": ["r²SCAN and HSE06 on the channel's crystal (4 atoms): 11 s on 16 vCPUs (Intel Xeon).", "melt, quench and vibrations of the glass with PET-MAD, 6 runs (114 atoms): 2,426 to 3,129 s each on 4 vCPUs (AMD EPYC).", "r²SCAN relaxation of the glass in the DFT code, 6 runs (114 atoms): 169 to 341 s each on 16 vCPUs (AMD EPYC, Intel Xeon).", "levels of the glass in the DFT code, once with HSE06 and twice with dielectric-dependent PBE0, 6 runs (114 atoms): 512 to 925 s each on 16 vCPUs (AMD EPYC, Intel Xeon).", "melt and quench of the insulator on the channel with PET-MAD, 10 runs (299 atoms): 1,456 to 3,195 s each on 16 vCPUs (AMD EPYC).", "r²SCAN relaxation of the stack in the DFT code, 10 runs (389 atoms): 411 to 1,164 s each on 16 vCPUs (AMD EPYC, Intel Xeon)."]}